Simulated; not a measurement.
{"material": "amorphous SiO₂/largely crystalline HfO₂ with an oxide layer of 75% Y and 25% Ge", "family": "dipole layers between amorphous silica and largely crystalline hafnia", "design": {"dopant": "Y", "codopant": "Ge", "share": 25}, "added_cations_1e14_per_cm2": {"Ge": 1.81, "Y": 5.44}, "method": "Learned potentials made this structure. NEP89 quenched the two films, and PET-MAD relaxed them, and then, with every mass set to 25 u, melted the middle of the stack at 5000 K, held it at 3200 K for 4.5 ps, cooled it to 1400 K in 9 ps and then to 100 K, and relaxed it. r²SCAN at 500 eV (PAW, Γ point, dipole correction) then relaxed it for up to 12 steps, towards 0.12 eV/Å. Atoms tagged 0 stayed where the potentials put them, and those tagged 2 moved as one body. The undoped stacks' and crystalline oxides' values were calculated beforehand in the DFT code, with the same PAW files. A threshold shift is the vacuum step of a blank, which is the same stack with a layer of HfO₂, less this stack's.", "check_against_measurements": "This method missed its check: for six elements, differences between mean shifts were 0.32 V off, where 0.25 was allowed and predicting no change gives 0.44. That supports a large change's direction, and not its size. The other quantities are unchecked. No measured shift was compared for Ge. Measured with Y alone, in other stacks: −0.14 V for 0.1 nm of its oxide, and −0.22 V for 0.7 nm (Zheng et al., IEEE Transactions on Electron Devices, 2022).", "limits": "There is no silicon channel, gate metal or fixed charge, and the layer was put at the interface by hand. The potentials have no explicit long-range electrostatics. PET-MAD's energies favour large dipoles more than r²SCAN's do, so it probably exaggerates differences between layers. The slab's free faces can set its gap. The melt's height is fixed by an assumed volume for each oxide, which the added thickness mostly repeats.", "note": "This is one small glass. Its step scatters from glass to glass by 0.6 to 1.2 V, depending on the layer, so only the mean of many is a prediction. A state's shares are as the DFT code divides it among the atoms, and another division would give other shares.", "zero_of_the_shifts": "The blank only adds HfO₂ to HfO₂, which should shift nothing, yet its vacuum step lies 0.26 ± 0.05 V from that of the stack with no layer, for an unknown cause. So the zero of these shifts is unsure by about that much, and those from the blank were mostly more negative than the measured ones.", "threshold_shift_of_all_cells_V": {"mean": -0.322, "standard_error": 0.075, "cells": 128, "mean_from_the_stack_with_no_layer": -0.057}, "r2SCAN": {"vacuum_step_hafnia_less_silica_eV": -1.81, "slab_gap_eV": 3.935, "highest_filled_state_shares": {"O": 0.95, "Si": 0.04, "Hf": 0.0, "Y": 0.01, "Ge": 0.0}, "lowest_empty_state_shares": {"O": 0.41, "Si": 0.0, "Hf": 0.59, "Y": 0.0, "Ge": 0.0}, "threshold_shift_V": 0.221, "largest_force_left_eV_per_angstrom": 0.104, "dopants": {"Ge": {"effective_coordination_number": 3.97, "oxygen_bond_angstrom": 1.755, "share_of_its_oxygens_on_Si": 0.25, "share_of_its_oxygens_on_Hf": 0.5}, "Y": {"effective_coordination_number": 5.43, "oxygen_bond_angstrom": 2.258, "share_of_its_oxygens_on_Si": 0.46, "share_of_its_oxygens_on_Hf": 0.5}}, "Si_O_Si_bridges": 42, "oxygens_on_one_Si": 12, "O_O_bonds": 0}, "structure_from_the_learned_potentials": {"cell_angstrom": [10.5, 10.5, 29.0], "elements": "O Si O O Si O O O O O O O Si Si O O Si Si O O Si O O O O O O Si Si O Si Si O Si Si Si O Si O O O Si Si O O O O O Si Si O O Si Si O O O O O O Si O O O O Si O O O O Si O O O O Hf O O Hf O O O O O O O Hf O O O O O O Hf O O O O Hf O O O Hf Hf O O Hf Hf O O O O O O O O Hf O Hf O Hf Hf O Hf O Hf O Hf O Hf Hf O Hf O O Hf O Hf Hf O O Hf O Hf O Y Y O O Y O O O Y Y O O Ge O O Y O O Ge O", "tags": "111010100010011100000100100111111011000101011111000100100001010010110010122222112211112221212122112212111122211111121222122221212111212122211211111111111111111111111", "positions_angstrom": [[3.792, 5.196, 10.362], [1.327, 7.444, 11.567], [0.074, 1.326, 9.951], [10.174, 3.996, 5.132], [4.817, 5.942, 17.202], [6.128, 1.006, 5.609], [6.047, 1.405, 10.326], [4.032, 7.667, 8.233], [0.287, 7.834, 7.447], [8.171, 8.088, 7.797], [4.84, 7.568, 17.262], [9.475, 1.37, 5.523], [5.433, 10.312, 6.504], [3.24, 3.98, 9.408], [9.66, 9.165, 9.74], [4.65, 9.278, 13.134], [9.619, 8.668, 8.197], [2.504, 10.096, 6.765], [2.319, 4.42, 5.51], [2.261, 8.677, 5.963], [0.765, 8.012, 5.903], [7.092, 6.947, 9.918], [1.303, 0.606, 6.392], [10.314, 9.224, 5.292], [7.898, 8.159, 12.118], [5.412, 8.695, 6.186], [7.575, 3.194, 5.433], [4.764, 5.134, 11.705], [3.428, 9.331, 12.053], [4.047, 2.654, 9.8], [7.343, 6.743, 11.523], [9.326, 0.275, 10.1], [9.874, 3.977, 9.761], [4.936, 7.294, 6.929], [5.036, 2.425, 11.046], [0.42, 2.869, 10.344], [6.409, 2.52, 7.736], [6.594, 1.3, 8.797], [6.242, 6.45, 7.376], [1.745, 3.472, 9.655], [8.523, 5.543, 8.355], [9.191, 9.089, 12.463], [10.264, 0.127, 6.176], [8.136, 0.959, 9.243], [0.467, 2.939, 11.961], [2.384, 10.496, 12.3], [5.739, 3.849, 11.441], [6.374, 7.403, 15.106], [9.132, 2.937, 5.84], [0.816, 5.0, 5.764], [6.099, 10.469, 7.987], [1.828, 7.77, 9.996], [6.217, 2.586, 6.111], [9.75, 4.507, 8.229], [5.739, 6.468, 11.984], [9.269, 3.171, 7.444], [0.504, 5.069, 7.362], [4.152, 6.164, 6.052], [0.719, 6.55, 5.199], [3.948, 9.181, 10.497], [3.755, 4.588, 6.283], [3.936, 5.105, 13.066], [2.544, 9.824, 8.357], [3.454, 4.271, 7.846], [0.124, 8.423, 12.106], [7.463, 6.754, 8.369], [4.349, 1.888, 12.394], [8.996, 0.035, 11.696], [3.888, 0.28, 6.363], [4.923, 3.544, 5.784], [3.082, 8.56, 9.265], [9.679, 10.195, 7.639], [3.362, 5.488, 17.81], [2.779, 2.464, 21.848], [0.054, 2.456, 22.043], [4.183, 7.706, 22.338], [2.812, 0.707, 23.799], [8.063, 0.708, 23.8], [7.284, 5.627, 19.656], [7.237, 9.185, 17.65], [0.047, 5.952, 22.048], [8.057, 4.207, 23.814], [0.772, 4.792, 16.876], [0.008, 9.079, 16.622], [4.42, 0.554, 20.269], [1.058, 6.83, 18.967], [9.43, 4.203, 22.339], [2.807, 4.204, 23.809], [0.373, 0.701, 23.858], [8.895, 4.075, 14.904], [2.771, 5.95, 21.851], [4.117, 4.277, 20.233], [8.021, 5.95, 21.853], [2.758, 5.69, 19.757], [8.03, 2.466, 21.853], [0.054, 9.451, 22.04], [9.724, 1.108, 20.134], [1.364, 9.982, 19.438], [1.521, 2.455, 23.431], [8.06, 7.704, 23.804], [3.411, 1.405, 15.109], [5.619, 7.71, 23.868], [3.28, 9.491, 19.68], [3.227, 1.14, 17.074], [8.849, 0.737, 16.285], [1.34, 4.21, 19.788], [4.183, 4.207, 22.338], [6.772, 2.458, 23.436], [5.3, 9.455, 22.047], [7.062, 0.802, 19.234], [8.679, 6.091, 18.347], [6.591, 3.632, 19.849], [9.282, 8.491, 19.755], [5.1, 1.886, 17.657], [6.609, 7.524, 19.959], [0.369, 7.704, 23.863], [8.295, 2.488, 19.509], [5.623, 0.707, 23.861], [9.435, 7.702, 22.336], [5.616, 4.207, 23.867], [7.47, 9.228, 19.698], [4.189, 0.709, 22.335], [2.808, 7.704, 23.806], [6.767, 5.956, 23.439], [5.304, 2.459, 22.046], [1.002, 2.042, 19.318], [5.297, 5.958, 22.052], [4.903, 2.452, 19.586], [2.778, 9.454, 21.85], [2.43, 4.987, 15.708], [0.275, 8.626, 18.504], [2.983, 2.218, 18.909], [1.52, 9.451, 23.431], [1.238, 1.475, 17.38], [8.03, 9.454, 21.851], [10.363, 5.083, 18.618], [0.366, 4.202, 23.865], [9.44, 0.703, 22.333], [6.77, 9.456, 23.433], [10.019, 3.016, 18.357], [7.706, 2.819, 17.514], [1.516, 5.951, 23.435], [3.684, 7.593, 20.138], [6.931, 0.971, 16.96], [1.384, 3.702, 14.558], [1.995, 1.822, 13.316], [6.97, 4.092, 15.861], [2.449, 6.704, 15.034], [0.894, 5.963, 11.901], [5.204, 0.744, 14.051], [0.46, 0.956, 14.709], [6.139, 5.336, 17.888], [6.49, 2.064, 15.263], [10.266, 2.762, 16.022], [4.373, 7.055, 13.959], [9.049, 4.363, 20.219], [3.45, 9.841, 17.762], [6.132, 8.463, 16.428], [8.273, 5.562, 12.03], [2.712, 7.861, 12.392], [10.019, 4.716, 12.936], [5.678, 10.096, 15.91], [4.689, 5.177, 15.744], [9.943, 10.194, 15.368], [9.115, 9.352, 14.085]]}, "structure_after_r2SCAN": {"cell_angstrom": [10.5, 10.5, 29.0], "elements": "O Si O O Si O O O O O O O Si Si O O Si Si O O Si O O O O O O Si Si O Si Si O Si Si Si O Si O O O Si Si O O O O O Si Si O O Si Si O O O O O O Si O O O O Si O O O O Si O O O O Hf O O Hf O O O O O O O Hf O O O O O O Hf O O O O Hf O O O Hf Hf O O Hf Hf O O O O O O O O Hf O Hf O Hf Hf O Hf O Hf O Hf O Hf Hf O Hf O O Hf O Hf Hf O O Hf O Hf O Y Y O O Y O O O Y Y O O Ge O O Y O O Ge O", "tags": "111010100010011100000100100111111011000101011111000100100001010010110010122222112211112221212122112212111122211111121222122221212111212122211211111111111111111111111", "positions_angstrom": [[3.74, 5.18, 10.404], [1.379, 7.476, 11.536], [0.087, 1.296, 9.84], [10.174, 3.996, 5.132], [5.089, 6.061, 16.938], [6.128, 1.006, 5.609], [6.1, 1.44, 10.345], [4.032, 7.667, 8.233], [0.287, 7.834, 7.447], [8.171, 8.088, 7.797], [5.088, 7.69, 16.934], [9.475, 1.37, 5.523], [5.433, 10.312, 6.504], [3.242, 3.983, 9.392], [9.668, 9.148, 9.736], [4.654, 9.427, 13.051], [9.619, 8.668, 8.197], [2.504, 10.096, 6.765], [2.319, 4.42, 5.51], [2.261, 8.677, 5.963], [0.765, 8.012, 5.903], [7.059, 6.951, 9.905], [1.303, 0.606, 6.392], [10.314, 9.224, 5.292], [7.9, 8.2, 12.057], [5.412, 8.695, 6.186], [7.575, 3.194, 5.433], [4.72, 5.162, 11.738], [3.441, 9.4, 11.956], [4.144, 2.695, 9.695], [7.338, 6.772, 11.5], [9.338, 0.265, 10.045], [9.914, 3.978, 9.756], [4.936, 7.294, 6.929], [5.064, 2.48, 10.979], [0.434, 2.814, 10.276], [6.409, 2.52, 7.736], [6.594, 1.3, 8.797], [6.242, 6.45, 7.376], [1.786, 3.382, 9.629], [8.523, 5.543, 8.355], [9.217, 9.1, 12.402], [10.264, 0.127, 6.176], [8.136, 0.947, 9.215], [0.467, 2.875, 11.882], [2.35, 10.53, 12.074], [5.723, 3.9, 11.456], [6.636, 7.58, 14.809], [9.132, 2.937, 5.84], [0.816, 5.0, 5.764], [6.099, 10.469, 7.987], [1.854, 7.803, 9.972], [6.217, 2.586, 6.111], [9.75, 4.507, 8.229], [5.728, 6.485, 11.978], [9.269, 3.171, 7.444], [0.504, 5.069, 7.362], [4.152, 6.164, 6.052], [0.719, 6.55, 5.199], [4.027, 9.182, 10.439], [3.755, 4.588, 6.283], [3.904, 5.17, 13.116], [2.544, 9.824, 8.357], [3.454, 4.271, 7.846], [0.14, 8.401, 12.082], [7.463, 6.754, 8.369], [4.322, 1.93, 12.28], [9.035, 0.054, 11.648], [3.888, 0.28, 6.363], [4.923, 3.544, 5.784], [3.107, 8.575, 9.244], [9.679, 10.195, 7.639], [3.666, 5.572, 17.548], [3.103, 2.607, 21.553], [0.378, 2.599, 21.748], [4.508, 7.849, 22.043], [3.136, 0.85, 23.504], [8.387, 0.851, 23.504], [7.618, 5.762, 19.358], [7.508, 9.306, 17.395], [0.371, 6.096, 21.752], [8.381, 4.35, 23.518], [1.156, 4.785, 16.605], [0.258, 9.135, 16.391], [4.725, 0.69, 19.982], [1.36, 6.916, 18.671], [9.754, 4.346, 22.043], [3.131, 4.348, 23.513], [0.697, 0.844, 23.562], [9.122, 4.159, 14.733], [3.095, 6.093, 21.556], [4.422, 4.42, 19.954], [8.345, 6.093, 21.558], [3.051, 5.817, 19.462], [8.354, 2.609, 21.557], [0.378, 9.594, 21.744], [10.022, 1.218, 19.871], [1.674, 10.044, 19.165], [1.845, 2.598, 23.135], [8.384, 7.847, 23.508], [3.625, 1.588, 14.905], [5.943, 7.853, 23.573], [3.596, 9.614, 19.392], [3.497, 1.288, 16.852], [9.108, 0.84, 16.133], [1.634, 4.335, 19.51], [4.507, 4.35, 22.042], [7.096, 2.602, 23.14], [5.624, 9.598, 21.751], [7.341, 0.935, 18.98], [9.002, 6.194, 18.029], [6.9, 3.779, 19.578], [9.581, 8.58, 19.513], [5.375, 2.072, 17.388], [6.925, 7.655, 19.695], [0.693, 7.847, 23.568], [8.583, 2.616, 19.235], [5.947, 0.85, 23.565], [9.759, 7.845, 22.04], [5.94, 4.35, 23.572], [7.774, 9.354, 19.436], [4.513, 0.852, 22.039], [3.132, 7.846, 23.51], [7.091, 6.099, 23.143], [5.628, 2.602, 21.75], [1.286, 2.173, 19.055], [5.621, 6.101, 21.757], [5.196, 2.606, 19.316], [3.102, 9.597, 21.555], [2.743, 5.022, 15.296], [0.568, 8.699, 18.257], [3.264, 2.348, 18.669], [1.844, 9.594, 23.135], [1.511, 1.552, 17.152], [8.354, 9.597, 21.556], [10.692, 5.174, 18.29], [0.69, 4.345, 23.569], [9.764, 0.846, 22.038], [7.094, 9.598, 23.137], [10.299, 3.12, 18.093], [7.98, 2.938, 17.266], [1.84, 6.094, 23.139], [3.998, 7.721, 19.84], [7.187, 1.095, 16.726], [1.514, 3.772, 14.262], [2.117, 1.869, 13.125], [7.211, 4.198, 15.641], [2.673, 6.83, 14.958], [0.998, 5.973, 11.815], [5.406, 0.879, 13.863], [0.648, 0.978, 14.508], [6.428, 5.502, 17.632], [6.746, 2.171, 15.014], [10.528, 2.837, 15.792], [4.537, 7.26, 13.882], [9.366, 4.498, 19.929], [3.777, 9.985, 17.49], [6.42, 8.595, 16.162], [8.275, 5.599, 12.002], [2.756, 7.929, 12.354], [10.093, 4.72, 12.782], [5.93, 10.231, 15.682], [5.002, 5.3, 15.482], [10.126, 10.251, 15.192], [9.161, 9.4, 14.016]]}, "run_times": ["melt and quench of 2 cells with the learned potential PET-MAD, 64 runs (165 atoms): 2,286 to 6,324 s each on 4 vCPUs (AMD EPYC, Intel Xeon).", "r²SCAN relaxation, 128 runs (165 atoms): 93 to 1,275 s each on 16 vCPUs (AMD EPYC, Intel Xeon).", "HSE06 single point, 4 runs (165 atoms): 415 to 929 s each on 16 vCPUs (AMD EPYC, Intel Xeon)."]}